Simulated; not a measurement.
{"formula": "Tl3LaY2Te6", "space_group": "C2/m", "property": "effective masses", "method": {"name": "r²SCAN+rVV10 without spin–orbit coupling or phonons, as the bare bands' conductivity masses, averaged over each edge's carriers at 300 K", "program": "The DFT code and BoltzTraP2 26.3.1", "known_error": "In our tests against HSE06 with spin–orbit coupling, r²SCAN's mean masses were 8% off for the electrons of 12 semiconductors and 13% off for the holes of nine, which were mostly too light."}, "notes": ["A carrier's mass is the harmonic mean over directions.", "The distance to the next band is the least at one k-point, among the states within 0.1 eV of the edge.", "Spin–orbit coupling on its heavy atoms can change the masses markedly.", "Coordinates of k are in the reciprocal axes of the conventional cell.", "The remaining notes are on the crystal's structure and ground state.", "Without spin–orbit coupling, a narrow gap in r²SCAN+rVV10 of a compound of Sb, Te, Hg or Tl can be too wide as well as too narrow."], "structure": {"cell": {"a": 7.776, "b": 13.458, "c": 8.474, "beta": 107.8}, "sites": [["Tl", "2a", 0, 0, 0], ["Tl", "4g", 0, 0.337, 0], ["La", "2d", 0, 0.5, 0.5], ["Y", "4h", 0, 0.1672, 0.5], ["Te", "4i", 0.2272, 0, 0.7165], ["Te", "8j", 0.2459, 0.3276, 0.7202]], "relaxed_in": "r²SCAN+rVV10", "starting_structure": "a calculated one from the Alexandria database"}, "values": {"electron_mass_mₑ": 0.72, "electron_masses_by_direction_mₑ": {"along a": 0.45, "along b": 0.61, "normal to the ab plane": 3.0}, "electron_density_of_states_mass_mₑ": 2.4, "effective_density_of_conduction_states_at_300_K_per_cm3": 9.2e+19, "conduction_bottom_at": "zone-boundary point k = (0.5, 0.5, −0.5)", "distance_to_the_next_conduction_band_eV": 0.03, "hole_mass_mₑ": 0.25, "hole_masses_by_direction_mₑ": {"normal to the ab plane": 0.19, "along b": 0.29, "along a": 0.29}, "hole_density_of_states_mass_mₑ": 0.24, "effective_density_of_valence_states_at_300_K_per_cm3": 3e+18, "valence_top_at": "zone-boundary point k = (0, 0, 0.5)", "distance_to_the_next_valence_band_eV": 0.89}, "ground_state": {"method": "r²SCAN+rVV10", "program": "dft", "energy_above_hull_meV_per_atom": 3, "magnetic_order": "none"}, "run_times": {"this_property": ["r²SCAN+rVV10 single point with band energies, 6 runs (12 atoms, 63 k-points): from 12 s (bands at 46 k-points) to 59 s (bands at 135 k-points) on 16 vCPUs, summing to 3.8 min.", "BoltzTraP2, band interpolation and Boltzmann transport (12 atoms, 4 bands, 671 irreducible k-points): 22 s on 4 vCPUs (AMD EPYC).", "Together these used 62 vCPU-minutes."]}}